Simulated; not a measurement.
{"formula": "La2BeGa2O7", "space_group": "P-42_1m", "property": "effective masses", "method": {"name": "r²SCAN without spin–orbit coupling or phonons, as the bare bands' conductivity masses, averaged over each edge's carriers at 300 K", "program": "The DFT code and BoltzTraP2 26.3.1", "known_error": "We have no test on bands as narrow as its holes', whose masses depend strongly on the functional, and whose real carriers often hop as small polarons, while in our tests the electrons' masses of 12 semiconductors were 8% off HSE06's."}, "notes": ["A carrier's mass is the harmonic mean over directions.", "The distance to the next band is the least at one k-point, among the states within 0.1 eV of the edge.", "The remaining notes are on the crystal's structure and ground state.", "The gap in r²SCAN is typically 20 to 30% too narrow, by our tests."], "values": {"electron_mass_mₑ": 0.52, "electron_masses_by_direction_mₑ": {"in the ab plane": 0.51, "along c": 0.54}, "electron_density_of_states_mass_mₑ": 0.51, "effective_density_of_conduction_states_at_300_K_per_cm3": 9.1e+18, "conduction_bottom_at": "Γ", "distance_to_the_next_conduction_band_eV": 0.65, "hole_mass_mₑ": 6.1, "hole_masses_by_direction_mₑ": {"in the ab plane": 5.4, "along c": 8.4}, "hole_density_of_states_mass_mₑ": 11, "effective_density_of_valence_states_at_300_K_per_cm3": 9e+20, "valence_top_at": "Γ", "distance_to_the_next_valence_band_eV": 0.0}, "structure": {"cell": {"a": 7.782, "c": 5.249}, "sites": [["La", "4e", 0.1673, 0.6673, 0.487], ["Be", "2a", 0, 0, 0], ["Ga", "4e", 0.3496, 0.8496, 0.0299], ["O", "2c", 0, 0.5, 0.8126], ["O", "4e", 0.3653, 0.8653, 0.6846], ["O", "8f", 0.0893, 0.1474, 0.8112]], "relaxed_in": "r²SCAN", "starting_structure": "a calculated one from the Materials Project"}, "ground_state": {"method": "r²SCAN", "program": "dft", "energy_above_hull_meV_per_atom": 46, "magnetic_order": "none"}, "notes_on_the_results": {"notes": ["Two bands meet at the valence top, to within 5 meV."]}, "run_times": {"this_property": ["r²SCAN single point with band energies, 2 runs (24 atoms, 24 k-points): 12 s (bands at 3 k-points) and 26 s (bands at 27 k-points) on 4 vCPUs.", "r²SCAN single point with band energies, 4 runs (24 atoms, 24 k-points): from 20 s (bands at 145 k-points) to 87 s (bands at 320 k-points) on 16 vCPUs, summing to 3.4 min.", "BoltzTraP2, band interpolation and Boltzmann transport (24 atoms, 9 bands, 266 irreducible k-points): 8 s on 4 vCPUs (AMD EPYC).", "Together these used 57 vCPU-minutes."]}}